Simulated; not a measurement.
{"formula": "Li2PdAl", "space_group": "F-43m", "property": "optical response and colour of a metal", "method": {"name": "r²SCAN", "program": "dft", "known_error": "In our tests on 21 metals, its reflectance near 633 nm missed the measured one by 4 percentage points in the median, but by 19 to 28 in copper, TiN and AuAl₂, and in an earlier test by 38 in VN."}, "notes": ["The spectrum is that of independent particles, without local fields or spin–orbit coupling. The free electrons' damping isn't calculated, but taken as 0.1 eV. The transitions between bands are smeared by 0.1 eV, and their lifetimes, which would smooth peaks and dips, are left out.", "A reflectance is a flat surface's at normal incidence, and the colour is that of its mirror reflection in daylight. They and ε are means over polarisations. The film is free-standing and has that mean ε, and the sunlight is AM1.5G. The sphere is far smaller than the wavelength, and a value for a range is a mean over photon energy.", "The lowest plasmon is taken as the first energy at which ε₁ rises through zero with an ε₂ under 2, or under 5 if that zero is sharp. The strongest peak of energy loss can lie far higher."], "structure": {"cell": {"a": 6.066}, "sites": [["Li", "4a", 0, 0, 0], ["Li", "4c", 0.25, 0.25, 0.25], ["Pd", "4b", 0.5, 0.5, 0.5], ["Al", "4d", 0.75, 0.75, 0.75]], "relaxed_in": "r²SCAN", "starting_structure": "a measured one from the Crystallography Open Database"}, "values": {"unscreened_plasma_energy_of_free_electrons_eV": 7.63, "lowest_plasmon_eV": 7.42, "interband_onset_eV": null, "reflectance_percent": {"450 nm": 70, "550 nm": 83, "633 nm": 87, "650 nm": 88}, "permittivity_at_633_nm": {"ε1": -15, "ε2": 4.4}, "interband_ε2": {"0.5 eV": 50, "0.75 eV": 27, "1 eV": 24, "1.25 eV": 13, "1.5 eV": 6.2, "2 eV": 3.6, "3 eV": 3.2, "5 eV": 6.4}, "plasmonic_quality_−ε1/ε2_at_633_nm": 3.4, "colour_CIELAB": {"L*": 93, "a*": -3, "b*": 11, "C*": 11}, "sunlight_absorbed_by_an_opaque_piece_percent": 16, "daylight_through_a_10_nm_film_percent": 52, "absorption_of_a_small_sphere_in_water_um2_per_um3": {"400 to 700 nm": 43, "700 to 1350 nm": 1.4}, "mean_interband_ε2_from_800_to_2500_nm": 22}, "ground_state": {"method": "r²SCAN", "program": "dft", "energy_above_hull_meV_per_atom": 11, "magnetic_order": "none"}, "notes_on_the_results": {"notes": ["The mean ε₁ first rises through zero at 4.18 eV, but with an ε₂ of 3.3 that is too damped to count as a plasmon. With such a loss a zero counts only if its width is under a fifth of its energy, and this one's width is 1.59 eV. The lowest zero that is sharp, or has little loss, is the plasmon at 7.42 eV.", "Up to 8 eV, the mean ε₂ of the transitions between bands has local peaks of 50 at 0.5 eV, 4.0 at 3.3 eV and 6.7 at 5.2 eV. It is already over 1 at 0.3 eV, the lowest energy that is looked at, so no onset is given. A clear window, in which it stays under 1 just above the plasmon, is looked for only where the plasmon lies under 5 eV.", "Between 0.5 and 5 eV, a small sphere of it in water absorbs with its most prominent peak at 2.83 eV, where its cross-section for each volume is 116 μm² per μm³ and ε is −3.8 + 2.6i. The sphere's plasmon needs ε₁ near −3.5 and a small ε₂."]}, "run_times": {"this_property": ["r²SCAN single point with independent-particle optics (4 atoms, 1,024 k-points, 24 empty bands): 22 s on 4 vCPUs (AMD EPYC)."]}}